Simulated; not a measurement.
{"formula": "SrPt(BO3)2", "space_group": "R-3", "property": "Raman spectrum", "method": {"name": "harmonic modes at Γ, from force constants, Born charges and Raman tensors by perturbation theory in r²SCAN, with Placzek's formula for a powder's areas at 532 nm and 300 K, off resonance", "program": "The DFT code, with our own scripts for the modes, their symmetries and their areas", "known_error": "In our tests on 40 insulators, half of 110 measured Raman lines were met within 1.4%, and nine in ten within 7%; the line of largest area was the one that is measured strongest in 8 of 10 crystals (whose spectra we took from memory), and no efficiency was set against a measured one."}, "notes": ["Strongest means of largest area. Widths aren't calculated, and a narrow line may stand taller.", "Only a few kinds of bond are examined in naming a mode's motion, so it may also stretch others.", "The values leave out spin–orbit coupling.", "The remaining notes are on the crystal's structure and ground state.", "In our tests on compounds of Rh, Ir, Pd, Pt or Au with oxygen or a halogen, the gap in r²SCAN was typically 30 to 50% narrower than HSE06's, which may itself be too wide."], "caution": "Some of these results are doubtful; see the notes after them.", "values": {"lines_allowed_by_symmetry": 8, "strongest_line_cm-1": 659, "strongest_line_percent_of_area": 42, "strongest_line_efficiency_1e-9_per_cm_per_sr": 870, "total_efficiency_1e-9_per_cm_per_sr": 2100, "lines": [{"frequency_cm-1": 207, "symmetry": "Eg", "area_percent_of_strongest": 3, "kinetic_energy_and_motion": "O 92%; shifts BO₃ groups"}, {"frequency_cm-1": 245, "symmetry": "Ag", "area_percent_of_strongest": 2, "kinetic_energy_and_motion": "O 90%"}, {"frequency_cm-1": 415, "symmetry": "Eg", "area_percent_of_strongest": 12, "kinetic_energy_and_motion": "O 88%"}, {"frequency_cm-1": 450, "symmetry": "Ag", "area_percent_of_strongest": 61, "kinetic_energy_and_motion": "O 73%, B 27%"}, {"frequency_cm-1": 659, "symmetry": "Eg", "area_percent_of_strongest": 100, "kinetic_energy_and_motion": "O 91%; bends BO₃ groups"}, {"frequency_cm-1": 745, "symmetry": "Ag", "area_percent_of_strongest": 6, "kinetic_energy_and_motion": "B 63%, O 37%; bends BO₃ groups"}, {"frequency_cm-1": 950, "symmetry": "Ag", "area_percent_of_strongest": 36, "kinetic_energy_and_motion": "O 99%; stretches B–O symmetrically"}, {"frequency_cm-1": 1276, "symmetry": "Eg", "area_percent_of_strongest": 15, "kinetic_energy_and_motion": "B 71%, O 29%; stretches B–O antisymmetrically"}], "optical_modes_by_where_symmetry_allows_them": {"Raman": "4Ag + 4Eg", "infrared": "5Au + 5Eu"}, "mean_electronic_permittivity": 4.1}, "structure": {"cell": {"a": 4.86, "c": 16.907}, "sites": [["Sr", "3a", 0, 0, 0], ["Pt", "3b", 0, 0, 0.5], ["B", "6c", 0, 0, 0.23], ["O", "18f", 0.0338, 0.405, 0.9023]], "relaxed_in": "r²SCAN", "starting_structure": "a calculated one, made by putting other elements into a structure from the Materials Project or the Crystallography Open Database and relaxing it with the learned potential PET-OMat"}, "ground_state": {"method": "r²SCAN", "program": "dft", "energy_above_hull_meV_per_atom": 17, "magnetic_order": "none"}, "notes_on_the_results": {"notes": ["With a least direct gap of only 2.89 eV in r²SCAN, the Raman strengths are rough, and in our test a gap of 1.2 eV gave ZnO the wrong strongest line. They grow fast as a gap narrows, so any error in the gap shows in them, and a laser of 2.33 eV that is near the real gap, or above it, gives other strengths, by resonance.", "A separate calculation of its harmonic spectrum, by frozen waves, found no imaginary mode at its own wavevectors."]}, "run_times": {"this_property": ["r²SCAN DFPT Γ-point phonons, permittivity and Born charges with their ground state (10 atoms, 196 k-points, further k-points of its own for the field's response): 98 s on 4 vCPUs (AMD EPYC 7R43).", "r²SCAN DFPT Raman tensors and χ⁽²⁾ with their ground state (10 atoms, 5×5×5 k-mesh, further k-points of its own for the field's response): 29 s on 16 vCPUs (Intel Xeon).", "Together these used 14 vCPU-minutes."]}}